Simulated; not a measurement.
{"formula": "Ti5MoN6", "space_group": "C2/m", "property": "dilute substitutional solute", "of": {"solute": "Ca"}, "method": {"name": "r²SCAN supercell, relaxed in a fixed cell and corrected for its strain", "program": "dft", "known_error": "In pure non-magnetic metals, plain r²SCAN missed 22 measured heats of solution by 0.13 eV on average and up to 0.5, 32 changes of volume by 0.6 Å³ and up to 3.8, with transition metals' the worst, and 18 bindings with a vacancy by 0.07 eV and up to 0.2, and all three heats at saturation were 0.3 to 0.7 eV too high; no compound was checked."}, "notes": ["One atom of Ca took the place of one of Ti or Mo or N in a supercell of 96 atoms that repeats every 10.4 Å, and the atoms were relaxed in the fixed cell. Each of six unlike sites was calculated.", "An element's sites are numbered in the order in which the structure lists them."], "structure": {"cell": {"a": 5.202, "b": 9.015, "c": 5.184, "beta": 109.38}, "sites": [["Ti", "2a", 0, 0, 0], ["Ti", "4g", 0, 0.3382, 0], ["Ti", "4h", 0, 0.166, 0.5], ["Mo", "2d", 0, 0.5, 0.5], ["N", "4i", 0.2423, 0, 0.7541], ["N", "8j", 0.2438, 0.1721, 0.2453]], "relaxed_in": "r²SCAN", "starting_structure": "a calculated one from the Alexandria database"}, "values": {"replaces": "Ti", "site": ["Ti", "4g", 0, 0.3382, 0], "heat_of_solution_from_its_element_eV": -1.11, "chemical_potential_of_the_replaced_atom_for_that_heat_from_its_element_eV": -2.8, "heat_of_solution_at_saturation_eV": 1.03, "change_of_volume_Å3_per_solute_atom": 6.8}, "ground_state": {"method": "r²SCAN", "program": "dft", "energy_above_hull_meV_per_atom": 34, "magnetic_order": "none"}, "notes_on_the_results": {"notes": ["Its heat of solution on Ti2 is −1.11 eV, counted from fcc Ca (space group Fm-3m), so dissolving it gives off heat. By these energies the host lies above a mixture of other phases, and so can't grow in equilibrium. The conditions that those would set stand in for its growth, with a chemical potential, counted from the element at 0 K, of −2.80 eV for Ti. The heat would be −1.06 eV on Ti1, −1.03 eV on Mo, −1.03 eV on Ti3, 10.06 eV on N2 and 10.11 eV on N1. At saturation the heat on Ti2 is 1.03 eV, with chemical potentials, counted from the elements at 0 K, of −2.15 eV for Ca and −2.80 eV for Ti, in equilibrium with elemental Mo, solid Mo₅N₆ (structure by analogy), solid TiN from the Materials Project and solid CaMoN₂ (structure by analogy). That heat depends on how stable solid Mo₅N₆ and solid CaMoN₂ really are, for which only a predicted structure was used. The higher the heat at saturation, the less dissolves. The host lies 34 meV per atom above its competing phases of other formulas, and is taken as level with them for the chemical potentials, which is a convention: setting them by the host and some of those phases could move a heat by many times that much.", "With the Ca on Ti2, relaxing moves the nearest atoms: 6 N by 0.13 Å outwards. The Ca ends 0.02 Å off the site, and as nearest neighbours has 6 N at 2.23 to 2.26 Å. By the cell's stress and the host's bulk modulus, each atom of Ca would swell the crystal by 6.8 Å³, or 72% of a mean atom's volume. For the fixed cell's strain, 0.03 eV has been taken off its energy there. For a large misfit, larger cells changed the heats by up to 0.2 eV in our three tests, and may change them by more. The solute is set against the supercell relaxed without it, which lies 0.05 eV under the undistorted crystal. This state has no moments, and no run started with one on the solute.", "On Ti1 the Ca would change the volume by +6.5 Å³, and has 6 N at 2.21 to 2.26 Å. On Mo it would change the volume by +5.7 Å³, and has 6 N at 2.24 Å. On Ti3 it would change the volume by +6.8 Å³, and has 6 N at 2.24 to 2.26 Å. On N2 it would change the volume by +15.6 Å³, ends 0.58 Å off the site, and has 2 Ti at 2.10 to 2.51 Å and 3 N at 2.48 Å.", "No site between the atoms was calculated. Each cell was relaxed again after the Ca had been pushed 0.3 Å off its place, so that no symmetry could hold it. That lowered the cell's energy by 0.06 eV for the lone Ca on Mo and 0.04 eV for the lone Ca on Ti3, and the results above are for those forms. A lower form may still have been missed. Zero-point motion and the entropy of vibrations are left out."]}, "run_times": {"this_property": ["Choice of a supercell: 2 s on 16 vCPUs (AMD EPYC).", "r²SCAN single point (12 atoms, 1,440 k-points): 25 s on 4 vCPUs (AMD EPYC).", "r²SCAN single point, 25 runs: from 23 s (12 atoms, 1,440 k-points) to 19 min (96 atoms, 180 k-points) on 16 vCPUs, summing to 2.3 h.", "r²SCAN relaxation in a fixed cell, 20 runs (96 atoms, 3×3×3 k-mesh): from 37 s (6 steps) to 5.7 min (7 steps) on 16 vCPUs, summing to 66 min.", "Together these used 55 vCPU-hours.", "Its runs, timed or not, include those on the perfect crystal, but not any shared ones behind its elements' energies and its competing phases."]}}